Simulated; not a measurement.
{"series": "cyclo[C(CH2CH3)CH2CH2CH2CHCH]* → cyclo[C(CH2CH3)CH2CH2CHCHCH]* + H*, on the clean faces of conductors", "what_changes": "the face", "about": "These values are gathered from the members' own records, and the series may have further members that aren't given here. A pair of members is compared in the methods that have both. The methods disagree on it if two put it in opposite orders, each by more than any stated margin, and it's otherwise too close to tell if one is within that margin. Signs are counted likewise. A percentage is null where the mean size is within the margin. Agreement between methods doesn't show that they're right.", "quantities": [{"quantity": "the reaction's energy, in eV", "methods_and_checks": ["Plane-wave PAW DFT. rev-vdW-DF2 made the structures and vibrations, from starts that learned potentials proposed, and r²SCAN+rVV10, optB88-vdW and RPBE are single points on those structures. optB88-vdW is close kin to rev-vdW-DF2, so their agreement shows little, and RPBE has no dispersion, so it binds large fragments too weakly. A star marks what is adsorbed. Each fragment is alone in its cell on a clean face, where a film that grows is crowded and rough. Energies are electronic, with no zero-point energy unless they say so. Against 9 binding energies of H, O and small molecules on Ru, Rh and Ir, derived from measurements, the mean absolute error was 0.33 eV (29% of the mean size) in rev-vdW-DF2, 0.49 (43%) in r²SCAN+rVV10, 0.33 (29%) in optB88-vdW and 0.29 (25%) in RPBE. In rev-vdW-DF2, all of them were too strong. RPBE's error is mostly that of NH₃ and two alkanes, which it binds too weakly or not at all. In rev-vdW-DF2, 7 differences between them of over 0.2 eV (0.61 on average) were 25% off, and 100% had the right sign. So rev-vdW-DF2 missed our pass mark (0.2 eV and 25%, with differences under 50% off and 85% right in sign). Trends between faces are barely tested. No measured case had a halogen, a precursor or a large ligand, or was on Mo or a compound."], "members": [{"member": "Mo(110)", "rev-vdW-DF2": -0.66, "r²SCAN+rVV10": -0.71, "optB88-vdW": -0.62, "RPBE": -0.49}, {"member": "Mo(111)", "rev-vdW-DF2": -0.48, "r²SCAN+rVV10": -0.52, "optB88-vdW": -0.46, "RPBE": -0.38}, {"member": "Mo(321)", "rev-vdW-DF2": -0.46, "r²SCAN+rVV10": -0.56, "optB88-vdW": -0.38, "RPBE": -0.15}, {"member": "Ru(0001)", "rev-vdW-DF2": -0.28, "r²SCAN+rVV10": -0.33, "optB88-vdW": -0.16, "RPBE": -0.22}, {"member": "Ru(10-11)", "rev-vdW-DF2": -0.56, "r²SCAN+rVV10": -0.63, "optB88-vdW": -0.5, "RPBE": -0.38}, {"member": "Ru(10-15)", "rev-vdW-DF2": -0.37, "r²SCAN+rVV10": -0.41, "optB88-vdW": -0.31, "RPBE": -0.34}], "agreement": {"margin": 0.05, "all methods but RPBE": {"on_each_member's_sign": {"agree": 6, "disagree": 0}, "on_each_pair's_order": {"agree": 13, "disagree": 0, "too_close_to_tell": 2}}, "all methods": {"on_each_member's_sign": {"agree": 6, "disagree": 0}, "on_each_pair's_order": {"agree": 9, "disagree": 2, "too_close_to_tell": 4}}, "r²SCAN+rVV10 against rev-vdW-DF2": {"on_each_member's_sign": {"agree": 6, "disagree": 0}, "on_each_pair's_order": {"agree": 14, "disagree": 0, "too_close_to_tell": 1}, "mean_difference": -0.0583, "mean_absolute_difference_as_percent_of_the_mean_size": 12.5, "mean_absolute_difference_in_changes_between_members_as_percent_of_their_mean_size": 15.7}, "optB88-vdW against rev-vdW-DF2": {"on_each_member's_sign": {"agree": 6, "disagree": 0}, "on_each_pair's_order": {"agree": 13, "disagree": 0, "too_close_to_tell": 2}, "mean_difference": 0.0633, "mean_absolute_difference_as_percent_of_the_mean_size": 13.5, "mean_absolute_difference_in_changes_between_members_as_percent_of_their_mean_size": 24.9}, "RPBE against rev-vdW-DF2": {"on_each_member's_sign": {"agree": 6, "disagree": 0}, "on_each_pair's_order": {"agree": 9, "disagree": 2, "too_close_to_tell": 4}, "mean_difference": 0.142, "mean_absolute_difference_as_percent_of_the_mean_size": 30.2, "mean_absolute_difference_in_changes_between_members_as_percent_of_their_mean_size": 73.5}}}, {"quantity": "the barrier, as the rise from the reactants to the highest of them, the top and the products, in eV", "methods_and_checks": ["Plane-wave PAW DFT. rev-vdW-DF2 made the structures and vibrations, from starts that learned potentials proposed, and r²SCAN+rVV10, optB88-vdW and RPBE are single points on those structures. optB88-vdW is close kin to rev-vdW-DF2, so their agreement shows little, and RPBE has no dispersion, so it binds large fragments too weakly. A star marks what is adsorbed. Each fragment is alone in its cell on a clean face, where a film that grows is crowded and rough. Energies are electronic, with no zero-point energy unless they say so. Against 15 barriers of small molecules on Ru, Rh, Ir and NiAl, derived from measurements (three are those of functionals that match molecular beams, one of them RPBE), the mean absolute error was 0.41 eV (46% of the mean size) in rev-vdW-DF2, 0.50 (55%) in r²SCAN+rVV10, 0.35 (39%) in optB88-vdW and 0.16 (18%) in RPBE. On average rev-vdW-DF2 put the 7 from the gas 0.56 eV (77%) too low, the 5 splittings on the surface 0.29 eV (31%) too low and the 3 recombinations 0.28 eV (22%) too high. In rev-vdW-DF2, 29 differences between them of over 0.2 eV (0.87 on average) were 58% off, and 86% had the right sign. So rev-vdW-DF2 missed our pass mark (0.2 eV and 25%, with differences under 50% off and 85% right in sign). RPBE met it. Trends between faces are barely tested. No measured case had a halogen, a precursor or a large ligand, or was on Mo or a silicide."], "members": [{"member": "Mo(110)", "rev-vdW-DF2": 0.23, "r²SCAN+rVV10": 0.28, "optB88-vdW": 0.28, "RPBE": 0.29}, {"member": "Mo(111)", "rev-vdW-DF2": 0.23, "r²SCAN+rVV10": 0.24, "optB88-vdW": 0.28, "RPBE": 0.27}, {"member": "Mo(321)", "rev-vdW-DF2": 0.6, "r²SCAN+rVV10": 0.61, "optB88-vdW": 0.72, "RPBE": 0.94}, {"member": "Ru(0001)", "rev-vdW-DF2": 0.56, "r²SCAN+rVV10": 0.58, "optB88-vdW": 0.63, "RPBE": 0.46}, {"member": "Ru(10-11)", "rev-vdW-DF2": 0.09, "r²SCAN+rVV10": 0.09, "optB88-vdW": 0.14, "RPBE": 0.24}, {"member": "Ru(10-15)", "rev-vdW-DF2": 0.35, "r²SCAN+rVV10": 0.38, "optB88-vdW": 0.41, "RPBE": 0.29}], "agreement": {"margin": 0.05, "all methods but RPBE": {"on_each_member's_sign": {"agree": 6, "disagree": 0}, "on_each_pair's_order": {"agree": 13, "disagree": 0, "too_close_to_tell": 2}}, "all methods": {"on_each_member's_sign": {"agree": 6, "disagree": 0}, "on_each_pair's_order": {"agree": 8, "disagree": 0, "too_close_to_tell": 7}}, "r²SCAN+rVV10 against rev-vdW-DF2": {"on_each_member's_sign": {"agree": 6, "disagree": 0}, "on_each_pair's_order": {"agree": 13, "disagree": 0, "too_close_to_tell": 2}, "mean_difference": 0.02, "mean_absolute_difference_as_percent_of_the_mean_size": 5.8, "mean_absolute_difference_in_changes_between_members_as_percent_of_their_mean_size": 8.7}, "optB88-vdW against rev-vdW-DF2": {"on_each_member's_sign": {"agree": 6, "disagree": 0}, "on_each_pair's_order": {"agree": 13, "disagree": 0, "too_close_to_tell": 2}, "mean_difference": 0.0667, "mean_absolute_difference_as_percent_of_the_mean_size": 19.4, "mean_absolute_difference_in_changes_between_members_as_percent_of_their_mean_size": 11.5}, "RPBE against rev-vdW-DF2": {"on_each_member's_sign": {"agree": 6, "disagree": 0}, "on_each_pair's_order": {"agree": 8, "disagree": 0, "too_close_to_tell": 7}, "mean_difference": 0.0717, "mean_absolute_difference_as_percent_of_the_mean_size": 36.4, "mean_absolute_difference_in_changes_between_members_as_percent_of_their_mean_size": 77.9}}}]}